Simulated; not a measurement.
{"formula": "V3Mo2Cr", "space_group": "Cmmm", "property": "Bader charges", "method": {"name": "r²SCAN, with Bader's analysis of the density", "program": "our DFT code", "known_error": "In our tests on over 100 crystals, our DFT code's and VASP's mean charges of an element differed by 0.01 e in the median, and by about 0.3 e at most, in perchlorates, where our DFT code's match a calculation with all the electrons."}, "notes": ["Sites are numbered by element in the order of the structure's list, and are given only where an element's atoms differ by 0.05 e or more.", "A Bader charge is not an oxidation state: in a salt it's usually smaller, and in an alloy it also counts how the atoms share the space.", "Our own script averages the atoms' charges, and gives any maximum of the density on a bond between two like atoms of a non-metal or metalloid to those atoms.", "Electrons between the atoms, as in an electride, count as an atom's unless the density has a maximum there.", "The remaining notes are on the crystal's structure and ground state.", "r²SCAN puts the magnetic metals Cr, Fe and Co too low in energy beside many of their compounds, so one that has been made can seem unstable, most of all where that element is among its competing phases.", "r²SCAN can give a metal moments that are too large, or that the real one lacks, and can choose the wrong order."], "structure": {"cell": {"a": 4.268, "b": 12.835, "c": 6.068}, "sites": [["V", "4k", 0, 0, 0.2527], ["V", "8n", 0, 0.3323, 0.2532], ["Mo", "2b", 0.5, 0, 0], ["Mo", "2c", 0.5, 0, 0.5], ["Mo", "4i", 0, 0.1667, 0], ["Cr", "4j", 0, 0.1693, 0.5]], "relaxed_in": "r²SCAN", "starting_structure": "a calculated one from the Alexandria database"}, "values": {"mean_charges_e": {"V": 0.58, "Mo": -0.74, "Cr": -0.27}, "charges_of_unlike_sites_e": {"Mo1": -0.64, "Mo2": -0.84, "Mo3": -0.73}, "mean_basin_volumes_Å3": {"V": 11.1, "Mo": 17.9, "Cr": 14.0}}, "ground_state": {"method": "r²SCAN", "program": "our DFT code", "energy_above_hull_meV_per_atom": 42, "magnetic_order": "antiferromagnetic"}, "run_times": {"this_property": ["Our DFT code, r²SCAN single point with Bader charges (24 atoms, 288 k-points, spin-polarised): 2.2 min on 16 vCPUs (AMD EPYC)."]}}